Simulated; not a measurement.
{"property": "XPS core-level shifts at a defect", "host": "β-Si₃N₄", "formula": "Si3N4", "space_group": "P6_3/m", "defect": "B on a site of Si", "symbol": "B_Si(-1)", "charge": -1, "series": ["Core-level shifts of the host's atoms around a guest on a site of Si in β-Si₃N₄"], "method": "Every value is calculated by DFT, and not measured, in the plane-wave PAW program VASP 6.6.1. The cell has 168 sites, on a lattice from r²SCAN in our DFT code, with one mean-value k-point, a cutoff of 410 eV and the PAW files B_GW, N and Si_GW. The start is the lowest state of this charge in an earlier search of many sites, shapes and spins, in r²SCAN and HSE06. Its relaxation is in the meta-GGA r²SCAN, as a closed shell. That state's bonds, charges and core levels are used to choose at most three atoms, within 5.5 Å of the defect. On that structure, r²SCAN, the screened hybrid HSE06 and the GGA PBEsol give each one's binding energy as the difference of two total energies (ΔSCF), without and with a whole core hole. Its electron leaves the cell, the valence electrons relax, and the atoms and the other core electrons are held. The hole has no spin, and there is no spin–orbit coupling. Such an energy holds a constant of the PAW file, so only its shift is given, from a reference in the same supercell. Our own code aligns each cell with the perfect one by its far atoms' core levels, and takes out the potential of a charged defect's images, as Kumagai and Oba's point charges (Phys. Rev. B 89, 195205) in the crystal's calculated static permittivity. Bader charges are from critic2, with the smooth valence density summed in the whole density's basins, so they can differ from all-electron ones. The warm-ups start from neutral atoms' density, which in a charged cell draws a harmless warning from VASP's mixer (BRMIX).", "definitions": "A positive shift is to a higher binding energy. It's that between two peaks of one sample, with one Fermi level, in the limit of few defects. A defect that moves the Fermi level also moves all the peaks together, which isn't counted. A charged defect's own potential is counted, with no screening by free carriers or by a nearby defect of the other sign. The initial-state part is from the Kohn–Sham core level in the ground state, and the screening part is the rest, which is negative where the electrons screen the hole better than at the reference. The final state is the one that an SCF with a closed shell reached, and there are no satellites, widths or intensities. Few atoms lie beside a dilute defect, so a shift doesn't show that its peak could be seen. A small v is a vacancy.", "lab_check": "This method missed its lab check, whose mark was a mean miss of 25%. On 36 shifts of a host's atom with one or two known bonds changed, r²SCAN's mean miss was 0.63 eV, or 56% of the measured shifts' mean size (59% in HSE06 and 52% in PBEsol). Of the 34 that were measured at 0.3 eV or more, it gave 33 the right sign and 1 almost no shift, but it gave the smaller shift of Si–H in silicon the wrong sign. All are lines of O, C, Si, Ge or As, so no metal's line was checked, and none was measured at a lone defect in a bulk crystal. They are of the same bond at a surface, at an interface or in a film, where its strain, screening and charge differ. Our shift was too large in 13 of the 14 where our defect was charged (mostly O–H), and too small in 15 of the 22 where it was neutral. On 6 shifts between two forms of a guest, mostly in heavily doped or implanted samples, r²SCAN's mean miss was 2.55 eV (89%), with every sign right. Most of that miss is from two shifts in SiO₂ between forms of opposite charge, which it made about 2.5 times too large.", "known_error": "In our tests in r²SCAN, a cell about twice as large moved 35 shifts at 16 charged defects by a mean 0.02 eV (1.5% of their mean size) and at most 0.08, and 12 shifts at 6 neutral ones by a mean 0.04 eV (6%) and at most 0.15, at a deep defect in silicon. A cutoff of 600 eV with harder PAW files for the light elements moved 20 shifts by a mean 0.01 eV (0.7%). Like atoms' core levels in the perfect cells differ by up to 0.04 eV, and mostly by under 0.01, so a shift of under 0.1 eV means little. Searching 61 defects again, with three times the random moves, found a lower state at 7 of their 183 stable charges (4%).", "notes": ["B's own line isn't given, as this defect is the reference for B's other forms in this crystal.", "In our tests on a few gas molecules, the frozen core of this PAW file for Si made Si 2p shifts about 10% larger than all-electron ΔSCF's in PySCF with bonds to F or Cl, and about 20% with bonds to O."], "lines": [{"line": "N 1s", "atom": "N5", "which": "the N whose bonds the defect changes most, or one of several such, which is on or near a site of its own, 1.6 Å from the nearest part of the defect", "neighbours_in_r²SCAN": "1 B at 1.62 Å and 2 Si at 1.72 Å", "Bader_charge_in_r²SCAN_e": -2.26, "against": "the line of N on the same kind of site in the perfect crystal", "shift_eV": {"r²SCAN": -1.04, "HSE06": -1.03, "PBEsol": -0.97}, "shift_from_the_mean_line_of_all_its_sites_eV": {"r²SCAN": -0.94, "HSE06": -0.93, "PBEsol": -0.88}, "agreement_between_methods": "The three methods agree on the sign. They span 0.07 eV, or 7% of their mean size.", "parts_in_r²SCAN_eV": {"initial_state": -0.93, "screening": -0.11}, "alignment_and_images_included_in_r²SCAN_eV": -0.5, "reference_sites_in_r²SCAN": [{"is_this_atom's": true, "share": 0.75, "neighbours": "3 Si at 1.73 to 1.74 Å", "Bader_charge_e": -2.31, "shift_from_the_mean_eV": 0.1}, {"share": 0.25, "neighbours": "3 Si at 1.73 Å", "Bader_charge_e": -2.31, "shift_from_the_mean_eV": -0.3}]}, {"line": "Si 2p", "atom": "Si6", "which": "of the Si at and around the defect, the one with the largest initial-state shift, which is on or near a site of its own, 2.8 Å from the nearest part of the defect", "neighbours_in_r²SCAN": "4 N at 1.72 to 1.76 Å", "Bader_charge_in_r²SCAN_e": 3.08, "against": "the line of Si in the perfect crystal", "shift_eV": {"r²SCAN": -0.68, "HSE06": -0.68, "PBEsol": -0.66}, "agreement_between_methods": "The three methods agree on the sign. They span 0.02 eV, or 3% of their mean size.", "parts_in_r²SCAN_eV": {"initial_state": -0.67, "screening": -0.01}, "alignment_and_images_included_in_r²SCAN_eV": -0.49, "reference_sites_in_r²SCAN": [{"neighbours": "4 N at 1.73 to 1.74 Å", "Bader_charge_e": 3.08}]}], "structure_in_r²SCAN": {"shape": "One B lies on a 4-fold site of Si, with 4 N at 1.60 to 1.62 Å.", "largest_force_eV_per_Å": 0.02, "triplet_above_the_closed_shell_at_this_structure_and_k_point_eV": 5.23, "nearest_and_most_shifted_atoms": {"columns": "atom, x, y and z (Å from the defect's middle), Bader charge (e), and initial-state shift (eV; N 1s and Si 2p) from its own site in the perfect crystal, or for one of the defect's own atoms from its reference", "rows": ["B1 0.000 0.000 0.000 +2.23 –", "N2 -1.466 -0.650 -0.001 -2.26 -0.89", "N3 -0.175 1.610 0.000 -2.26 -0.90", "N4 0.789 -0.435 -1.350 -2.26 -0.93", "N5 0.789 -0.435 1.350 -2.26 -0.93", "Si6 0.007 -0.022 2.829 +3.08 -0.67", "Si7 0.006 -0.022 -2.829 +3.08 -0.67", "Si8 -2.866 0.340 -0.003 +3.07 -0.59", "Si9 -1.746 -2.346 0.002 +3.07 -0.63", "Si10 -0.194 2.598 1.416 +3.07 -0.63", "Si11 -0.193 2.598 -1.416 +3.07 -0.63", "Si12 2.361 -1.129 1.419 +3.08 -0.65", "Si13 2.361 -1.129 -1.420 +3.07 -0.65", "N14 -0.213 -3.152 0.002 -2.31 -0.66", "N15 3.243 -0.669 0.000 -2.32 -0.62", "N16 -0.178 1.702 2.900 -2.32 -0.59"]}, "primitive_cell_Å": ["0.0000 0.0000 -2.9061", "3.8027 -6.5865 0.0000", "-7.6055 0.0000 0.0000"], "supercell_matrix": [[0, 2, 1], [0, 1, -1], [-4, -1, 0]], "nearest_image_Å": 13.2}, "run_times": ["r²SCAN relaxation in VASP, with core levels and a triplet's single point (168 atoms): 603 s on 16 vCPUs (AMD EPYC).", "r²SCAN relaxation of the perfect cell in VASP, with core levels and Bader charges (168 atoms): 447 s on 16 vCPUs (AMD EPYC).", "r²SCAN single point in VASP, and its Bader charges in critic2, 2 runs (168 atoms): 252 to 265 s each on 16 vCPUs (AMD EPYC).", "r²SCAN single points without a core hole and with each, in VASP, from a semilocal warm-up, 3 runs (168 atoms): 382 to 740 s each on 16 vCPUs (AMD EPYC).", "HSE06 single point without a core hole, in VASP, from a semilocal warm-up, 2 runs (168 atoms): 684 to 722 s each on 16 vCPUs (AMD EPYC, Intel Xeon).", "HSE06 single point with a core hole, in VASP, from a semilocal warm-up, 5 runs (168 atoms): 579 to 1,236 s each on 16 vCPUs (AMD EPYC, Intel Xeon).", "PBEsol single points without a core hole and with each, in VASP, from a semilocal warm-up, 3 runs (168 atoms): 148 to 359 s each on 16 vCPUs (AMD EPYC, Intel Xeon).", "PBEsol single point without a core hole, in VASP, from a semilocal warm-up (168 atoms): 168 s on 16 vCPUs (AMD EPYC)."]}